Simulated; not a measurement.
{"formula": "Li3V2O2(PO4)2", "space_group": "P-1", "property": "band gap", "method": {"name": "HSE06, without phonons or spin–orbit coupling", "program": "dft", "known_error": "In our tests on seven magnetic oxides of Ti or V, HSE06's gap was 0.9 to 2.2 eV wider than the measured one."}, "notes": ["The least direct gap is taken within one spin.", "HSE06 can hold up moments and open a false gap in a compound that is really a metal, as many with one d electron or a mixed valence are.", "Coordinates of k are in the reciprocal axes of the conventional cell.", "The remaining notes are on the crystal's structure and ground state.", "r²SCAN+U can choose the wrong magnetic order, or give one to a crystal that really has none."], "caution": "The crystal's structure or ground state is in some doubt; see the notes after the results.", "structure": {"cell": {"a": 5.207, "b": 5.24, "c": 6.958, "alpha": 106.31, "beta": 107.78, "gamma": 96.33}, "sites": [["Li", "1a", 0, 0, 0], ["Li", "2i", 0.2784, 0.4057, 0.3293], ["V", "1d", 0.5, 0, 0], ["V", "1f", 0.5, 0, 0.5], ["P", "2i", 0.1614, 0.3752, 0.7435], ["O", "2i", 0.1363, 0.7423, 0.4123], ["O", "2i", 0.172, 0.6822, 0.843], ["O", "2i", 0.2339, 0.2411, 0.9164], ["O", "2i", 0.3652, 0.3418, 0.62], ["O", "2i", 0.3877, 0.0555, 0.2462]], "relaxed_in": "r²SCAN+U (U = 1 eV on V)", "starting_structure": "a calculated one from the Open Quantum Materials Database"}, "values": {"band_gap_eV": 1.98, "gap_type": "indirect", "valence_top_at": "zone-boundary point k = (0, 0, 0.5)", "conduction_bottom_at": "zone-boundary point k = (0, 0.5, 0)", "least_direct_gap_eV": 2.34, "least_direct_gap_at": "zone-boundary point k = (0, 0.5, 0)", "sizes_of_the_largest_moments_within_atomic_spheres_μB": {"V": 1.49}}, "ground_state": {"method": "r²SCAN+U", "program": "dft", "energy_above_hull_meV_per_atom": 24, "band_gap_eV": 0.69, "magnetic_order": "ferromagnetic", "kind_of_order_is_decided_in_this_method": false}, "notes_on_the_results": {"notes": ["Both edges belong to the majority spin.", "The remaining notes are on the crystal's structure and ground state.", "The magnetic order is undecided, since the lowest states are too close to rank with confidence.", "The gap depends on the order: in r²SCAN+U and on the same k-points, another state, with opposed spins and no net moment, has a gap that is 0.07 eV wider."]}, "run_times": {"this_property": ["HSE06 single point with band energies (17 atoms, 48 k-points, bands at 5 k-points, spin-polarised): 68 s on 16 vCPUs (Intel Xeon)."]}}